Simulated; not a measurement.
{"material": "amorphous Mo₅₄Al₁₇Ni₁₇Zr₁₂", "family": "amorphous metals", "design": {"base": "Mo", "second": "Zr", "second_percent": 12, "third": "Ni", "third_percent": 17, "fourth": "Al", "fourth_percent": 17}, "nominal_atomic_percent": {"Al": 17.0, "Mo": 54.0, "Ni": 17.0, "Zr": 12.0}, "method": "One cell of this glass, which learned potentials quenched from the melt and DFT then relaxed. One cell's values scatter about the glass's. So fast a quench leaves more disorder than a real glass has, and the composition may really crystallise or unmix. VASP then calculated the cells in r²SCAN at one k-point, without spin. A cell counts as relaxed if no force is over 0.15 eV/Å. For the moduli, our DFT code relaxed the atoms of this cell further, to a tolerance of 0.01 eV/Å, in r²SCAN at one k-point, at VASP's volume and with spin treated as in VASP. No atom moved by more than 0.02 Å. Our DFT code then relaxed the atoms again under each of six strains, at ±1%. A cell gives no moduli if an atom then moves by over 0.15 Å. One k-point is coarse for a metal, so a finer mesh could move the moduli either way. The moduli are Voigt's averages, an upper bound. Neighbours are counted within the mean of their solid-angle shells, and their means are over the atoms. The mean bond length averages each kind of bond's median. The formation energy is from the elements' crystals and molecules, whose runs had their own cutoff and k-meshes, with no correction.", "check_against_measurements": {"summary": "Against measurements on amorphous metals, this method's mean error, and its root-mean-square error in a change, were: density 3% high and 9% (31 cases); Young's modulus 9% low and 17% (58 cases, and 2 with no value). Over amorphous materials of all sorts, they were 1% high and 2% for 50 bond lengths, and 1% high and 13% for 53 coordination numbers. No formation energy or thermal conductivity was compared. Magnetisations were compared almost only for alloys rich in Fe, Co and Ni. The spins start parallel, so a dilute alloy can keep a moment here and really be no ferromagnet, as Co₄₅Y₅₅ did, with 0.12 T. Moduli for which DFT relaxed the atoms under strain, as here, weren't compared with measurements. In those that were, a learned potential proposed how the atoms shift, which relaxes them less fully, and so gives stiffer values. So this record's method is probably further below measured moduli, on average, than that comparison shows.", "properties": {"density": {"bar": "missed, with an error in a change of 9%, against a bar of 5.5% and 80% for predicting no change", "least_change_taken_as_resolved": "10%"}, "Young's modulus": {"bar": "unchecked", "least_change_taken_as_resolved": "22%"}}}, "atoms_in_the_cell": {"Al": 18, "Mo": 55, "Ni": 17, "Zr": 12}, "density_g_per_cm3": 8.145, "youngs_modulus_gpa": 116.766, "mean_coordination": 12.431, "mean_bond_length_angstrom": 2.831, "formation_energy_ev_per_atom": 0.012, "bulk_modulus_gpa": 181.548, "shear_modulus_gpa": 41.918, "failures": [], "structure_from_the_learned_potential": {"cubic_cell_side_angstrom": 11.704, "positions_angstrom": {"Al": [[7.707, 0.601, 3.301], [1.492, 4.571, 8.133], [5.832, 5.648, 6.772], [10.55, 4.479, 5.204], [0.816, 2.421, 9.808], [5.648, 8.323, 6.692], [1.498, 7.291, 4.22], [3.937, 1.798, 7.724], [8.733, 11.377, 9.72], [4.528, 2.984, 3.987], [5.06, 2.88, 1.345], [10.334, 7.624, 5.62], [0.875, 11.082, 5.116], [3.226, 4.572, 1.755], [6.218, 10.498, 11.458], [11.359, 10.446, 1.493], [10.924, 1.779, 5.608], [10.217, 5.176, 1.004]], "Mo": [[9.217, 4.294, 9.299], [3.961, 0.448, 0.34], [10.911, 3.44, 7.659], [7.491, 10.797, 7.369], [6.508, 3.228, 7.967], [10.43, 0.434, 3.302], [0.927, 8.716, 6.651], [10.331, 9.434, 10.535], [3.755, 7.079, 2.291], [9.07, 11.521, 0.83], [0.987, 1.04, 0.785], [1.251, 9.351, 9.135], [11.403, 0.006, 10.65], [1.789, 10.233, 11.544], [3.03, 2.846, 11.294], [6.148, 8.304, 2.415], [8.864, 11.637, 5.524], [5.813, 7.587, 0.034], [8.555, 4.659, 3.288], [8.614, 1.741, 7.512], [0.85, 3.671, 0.763], [6.143, 0.518, 9.155], [7.971, 2.187, 10.438], [4.74, 6.951, 9.084], [1.129, 6.176, 1.368], [4.835, 5.205, 11.508], [2.461, 5.302, 10.662], [6.867, 1.175, 0.742], [4.174, 9.783, 1.428], [8.961, 2.421, 1.863], [2.108, 11.136, 2.612], [6.797, 5.412, 9.418], [0.394, 7.515, 11.016], [9.679, 9.065, 7.999], [11.185, 3.118, 2.922], [4.849, 0.495, 2.964], [10.351, 2.661, 11.577], [8.339, 4.53, 6.741], [2.384, 11.05, 7.348], [3.434, 0.563, 5.076], [4.822, 10.857, 7.368], [4.098, 4.514, 8.691], [11.622, 5.004, 10.309], [10.73, 6.378, 3.362], [8.212, 6.8, 1.813], [3.158, 7.746, 11.246], [2.689, 0.382, 9.763], [1.277, 4.761, 3.493], [2.65, 2.073, 2.387], [1.636, 8.622, 1.889], [10.537, 7.982, 1.402], [4.106, 9.85, 9.94], [8.056, 7.007, 7.72], [5.353, 2.702, 10.348], [5.808, 5.479, 2.539]], "Ni": [[4.439, 3.677, 6.277], [1.367, 1.688, 7.568], [3.349, 8.692, 7.693], [1.959, 6.944, 8.784], [6.833, 10.573, 1.995], [10.233, 1.723, 9.318], [6.456, 4.3, 4.873], [8.253, 8.996, 5.875], [1.008, 1.43, 3.965], [3.708, 5.139, 4.208], [8.161, 9.072, 0.47], [0.093, 9.231, 3.731], [10.545, 10.003, 5.667], [5.051, 7.117, 4.587], [0.58, 5.864, 6.006], [6.727, 2.8, 2.974], [8.786, 2.522, 4.646]], "Zr": [[7.467, 4.377, 0.38], [8.974, 6.991, 10.624], [9.091, 9.465, 3.277], [6.951, 8.985, 9.316], [6.245, 10.232, 4.618], [11.173, 11.45, 7.822], [7.607, 6.857, 4.717], [3.115, 6.391, 6.435], [1.881, 3.218, 5.646], [10.99, 6.561, 8.184], [3.314, 9.39, 4.763], [6.308, 1.528, 5.732]]}}, "structure_relaxed_by_dft": {"cubic_cell_side_angstrom": 11.7, "positions_angstrom": {"Al": [[7.704, 0.595, 3.291], [1.532, 4.735, 8.187], [5.81, 5.593, 6.761], [10.568, 4.48, 5.23], [0.93, 2.583, 9.841], [5.61, 8.293, 6.666], [1.527, 7.247, 4.18], [3.981, 1.744, 7.799], [8.75, 11.198, 9.618], [4.478, 3.008, 4.001], [5.084, 2.878, 1.38], [10.264, 7.589, 5.618], [0.861, 11.188, 5.08], [3.238, 4.568, 1.75], [6.249, 10.452, 11.468], [11.351, 10.509, 1.472], [10.877, 1.827, 5.71], [10.201, 5.197, 1.035]], "Mo": [[9.079, 4.289, 9.146], [4.032, 0.419, 0.351], [10.966, 3.624, 7.73], [7.443, 10.71, 7.315], [6.54, 3.17, 7.981], [10.457, 0.513, 3.354], [0.933, 8.676, 6.538], [10.385, 9.4, 10.595], [3.729, 7.062, 2.302], [9.012, 11.519, 0.747], [0.923, 1.09, 0.673], [1.247, 9.379, 9.104], [11.417, 0.058, 10.532], [1.852, 10.293, 11.489], [3.101, 2.852, 11.315], [6.193, 8.311, 2.352], [8.878, 11.646, 5.505], [5.834, 7.571, 0.004], [8.55, 4.619, 3.261], [8.59, 1.634, 7.535], [0.842, 3.73, 0.802], [6.197, 0.461, 9.163], [8.141, 1.913, 10.398], [4.691, 6.924, 9.05], [1.13, 6.193, 1.475], [4.915, 5.164, 11.531], [2.43, 5.272, 10.726], [6.861, 1.187, 0.735], [4.145, 9.715, 1.506], [9.004, 2.336, 1.832], [2.028, 11.237, 2.6], [6.743, 5.443, 9.421], [0.461, 7.554, 10.943], [9.644, 8.987, 8.011], [11.098, 3.208, 2.911], [4.802, 0.48, 2.979], [10.378, 2.725, 11.479], [8.301, 4.545, 6.691], [2.333, 11.067, 7.371], [3.489, 0.596, 5.155], [4.82, 10.825, 7.35], [4.122, 4.491, 8.738], [11.551, 5.088, 10.328], [10.72, 6.383, 3.365], [8.187, 6.795, 1.808], [3.169, 7.721, 11.249], [2.692, 0.44, 9.791], [1.392, 4.594, 3.59], [2.665, 2.037, 2.366], [1.659, 8.662, 1.86], [10.533, 8.0, 1.402], [4.07, 9.785, 10.071], [8.04, 7.004, 7.689], [5.378, 2.663, 10.34], [5.815, 5.457, 2.534]], "Ni": [[4.384, 3.611, 6.313], [1.053, 1.544, 7.733], [3.346, 8.728, 7.688], [1.981, 7.001, 8.806], [6.804, 10.596, 2.0], [10.395, 1.757, 9.141], [6.429, 4.294, 4.846], [8.267, 8.985, 5.818], [1.014, 1.631, 4.013], [3.735, 5.179, 4.253], [8.189, 9.093, 0.485], [0.141, 9.248, 3.717], [10.552, 9.965, 5.621], [4.997, 7.202, 4.559], [0.587, 5.878, 6.012], [6.738, 2.776, 2.986], [8.772, 2.556, 4.678]], "Zr": [[7.526, 4.27, 0.314], [8.993, 6.959, 10.637], [9.084, 9.527, 3.243], [6.868, 8.906, 9.295], [6.184, 10.231, 4.612], [11.079, 11.285, 7.737], [7.539, 6.879, 4.654], [3.139, 6.409, 6.404], [1.859, 3.125, 5.864], [11.005, 6.635, 8.178], [3.287, 9.426, 4.784], [6.296, 1.55, 5.718]]}}, "run_times": ["tight r²SCAN relaxation in our DFT code, 5 runs (98 to 102 atoms): 31 to 80 s each on 16 vCPUs (AMD EPYC).", "r²SCAN relaxations in our DFT code at a strain of each sign, 24 runs (98 to 102 atoms): 62 to 166 s each on 16 vCPUs (AMD EPYC, Intel Xeon)."]}